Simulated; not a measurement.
{"formula": "KLiCeS3", "space_group": "P2_1/m", "property": "Bader charges", "method": {"name": "r²SCAN+rVV10, with Bader's analysis of the density", "program": "our DFT code", "known_error": "In our tests on over 100 crystals, our DFT code's and VASP's mean charges of an element differed by 0.01 e in the median, and by about 0.3 e at most, in perchlorates, where our DFT code's match a calculation with all the electrons."}, "notes": ["Sites are numbered by element in the order of the structure's list, and are given only where an element's atoms differ by 0.05 e or more.", "A Bader charge is not an oxidation state: in a salt it's usually smaller, and in an alloy it also counts how the atoms share the space.", "Our own script averages the atoms' charges, and gives any maximum of the density on a bond between two like atoms of a non-metal or metalloid to those atoms.", "The remaining notes are on the crystal's structure and ground state.", "r²SCAN leaves the 4f electron of trivalent Ce at the Fermi level, which can make an insulator a metal. A partly filled 4f shell has several states in r²SCAN, and a calculation can end in one that is up to 0.1 eV per atom above the lowest.", "The gap in r²SCAN+rVV10 is typically 20 to 30% too narrow, by our tests."], "caution": "The crystal's structure or ground state is in some doubt; see the notes after the results.", "values": {"mean_charges_e": {"K": 0.84, "Li": 0.87, "Ce": 1.96, "S": -1.22}, "charges_of_unlike_sites_e": {"S1": -1.19, "S2": -1.12, "S3": -1.35}, "mean_basin_volumes_Å3": {"K": 21.7, "Li": 3.4, "Ce": 18.6, "S": 35.0}}, "structure": {"cell": {"a": 8.592, "b": 4.12, "c": 8.917, "beta": 104.28}, "sites": [["K", "2e", 0.2003, 0.25, 0.2479], ["Li", "2e", 0.08, 0.25, 0.591], ["Ce", "2e", 0.6788, 0.25, 0.1609], ["S", "2e", 0.1246, 0.25, 0.868], ["S", "2e", 0.5398, 0.25, 0.8433], ["S", "2e", 0.7985, 0.25, 0.4626]], "relaxed_in": "r²SCAN+rVV10", "starting_structure": "a calculated one from the Alexandria database"}, "ground_state": {"method": "r²SCAN+rVV10", "program": "our DFT code", "energy_above_hull_meV_per_atom": 40, "magnetic_order": "none"}, "notes_on_the_results": {"notes": ["The basins leave out 3% of the cell, where the density is under 0.001 electrons per bohr³.", "The remaining notes are on the crystal's structure and ground state.", "Its Ce comes out tetravalent, with no moment, which is doubtful in a compound without N, O, F or Cl: in our tests Ce was trivalent in all 30 such compounds that had a gap and a measured structure, though most of their formulas ask for that. So the real crystal, if it exists, may have moments on Ce, and then a narrower gap or none, whatever the method's usual error."]}, "run_times": {"this_property": ["Our DFT code, r²SCAN+rVV10 single point with Bader charges (12 atoms, 144 k-points): 24 s on 16 vCPUs (Intel Xeon)."]}}